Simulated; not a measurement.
{"series": "A free film of polar orthorhombic (Pca2₁) HfO2 with (011) faces, 8 layers of cations thick, in a 1×2 cell, at its crystal's own lattice", "what_changes": "what cancels the polarisation's bound charge", "about": "These values are gathered from the members' own records, and the series may have further members that aren't given here. A pair of members is compared in the methods that have both. The methods disagree on it if two put it in opposite orders, each by more than any stated margin, and it's otherwise too close to tell if one is within that margin. Signs are counted likewise. A percentage is null where the mean size is within the margin. Agreement between methods doesn't show that they're right.", "quantities": [{"quantity": "the film's energy over the compound's usual crystal, against free HF and H2O at 0 K, in meV per cation", "methods_and_checks": ["Single points, in VASP unless another code is named, on r²SCAN+rVV10 structures that the learned potential PET-MAD searched, at 0 K with static nuclei. One-shot HSE06 is HSE06's energy and levels on r²SCAN+rVV10's orbitals, without self-consistency. It hasn't been checked against measurements. A search with twice the effort, from another seed, found a lower form, by over 0.02 J/m², in 3 of 34 films with an ending or moved ions that keep their phase. The largest gain was 0.09 J/m², or 8% of their mean surface energy. The records give the forms so found, but a film with no such start may have missed as much."], "members": [{"member": "1 × (F⁻ added on the polarisation's positive face and O replaced by F on its negative one)", "note": "Its faces have over 11 μC/cm² of uncancelled charge. The bare film that its change counts from is only metastable, 0.36 J/m² over one that has left the phase, in r²SCAN+rVV10.", "r²SCAN+rVV10": 522.9, "r²SCAN": 461.1, "PBEsol": 430.7, "LDA": 483.8, "one-shot HSE06": 426.9}, {"member": "3 × (F⁻ added on the polarisation's positive face and O replaced by F on its negative one)", "note": "A film that we count as having left this phase is 0.07 J/m² lower in r²SCAN+rVV10. Its faces have over 11 μC/cm² of uncancelled charge. The bare film that its change counts from is only metastable, 0.36 J/m² over one that has left the phase, in r²SCAN+rVV10.", "r²SCAN+rVV10": 338.5, "r²SCAN": 290.4, "PBEsol": 274.7, "LDA": 303.8, "one-shot HSE06": 279.3}], "agreement": {"margin": 3.0, "all methods": {"on_each_member's_sign": {"agree": 2, "disagree": 0}, "on_each_pair's_order": {"agree": 1, "disagree": 0}}, "r²SCAN against r²SCAN+rVV10": {"on_each_member's_sign": {"agree": 2, "disagree": 0}, "on_each_pair's_order": {"agree": 1, "disagree": 0}, "mean_difference": -54.9, "mean_absolute_difference_as_percent_of_the_mean_size": 12.8, "mean_absolute_difference_in_changes_between_members_as_percent_of_their_mean_size": 7.4}, "PBEsol against r²SCAN+rVV10": {"on_each_member's_sign": {"agree": 2, "disagree": 0}, "on_each_pair's_order": {"agree": 1, "disagree": 0}, "mean_difference": -78.0, "mean_absolute_difference_as_percent_of_the_mean_size": 18.1, "mean_absolute_difference_in_changes_between_members_as_percent_of_their_mean_size": 15.4}, "LDA against r²SCAN+rVV10": {"on_each_member's_sign": {"agree": 2, "disagree": 0}, "on_each_pair's_order": {"agree": 1, "disagree": 0}, "mean_difference": -36.9, "mean_absolute_difference_as_percent_of_the_mean_size": 8.6, "mean_absolute_difference_in_changes_between_members_as_percent_of_their_mean_size": 2.4}, "one-shot HSE06 against r²SCAN+rVV10": {"on_each_member's_sign": {"agree": 2, "disagree": 0}, "on_each_pair's_order": {"agree": 1, "disagree": 0}, "mean_difference": -77.6, "mean_absolute_difference_as_percent_of_the_mean_size": 18.0, "mean_absolute_difference_in_changes_between_members_as_percent_of_their_mean_size": 20.0}}}, {"quantity": "the film's gap, in eV", "methods_and_checks": [{"for": ["1 × (F⁻ added on the polarisation's positive face and O replaced by F on its negative one)", "1 × (O²⁻ added on the polarisation's positive face and O²⁻ taken off on its negative one)", "3 × (F⁻ added on the polarisation's positive face and O replaced by F on its negative one)"], "about": "Single points, in VASP unless another code is named, on r²SCAN+rVV10 structures that the learned potential PET-MAD searched, at 0 K with static nuclei. One-shot HSE06 is HSE06's energy and levels on r²SCAN+rVV10's orbitals, without self-consistency. The crystals' ionisation energies in HSE06, one-shot or self-consistent, against 9 from photoemission on oxides and GaN: 7% off on average (our mark is 10%), and 3 are too large in size; the changes between them are 71% off (mark 50%), and 24 of 27 go the right way. This missed our marks. A search with twice the effort, from another seed, found a lower form, by over 0.02 J/m², in 3 of 34 films with an ending or moved ions that keep their phase. The largest gain was 0.09 J/m², or 8% of their mean surface energy. The records give the forms so found, but a film with no such start may have missed as much. One-shot gaps are wider than self-consistent ones by 10% in TiO2, 32% in CeO2, and within 5% of them in our other compounds that had both."}, {"for": ["1 × (OH⁻ added on the polarisation's positive face and H⁺ added on its negative one)", "3 × (OH⁻ added on the polarisation's positive face and H⁺ added on its negative one)"], "about": "Single points, in VASP unless another code is named, on r²SCAN+rVV10 structures that the learned potential PET-MAD searched, at 0 K with static nuclei. One-shot HSE06 is HSE06's energy and levels on r²SCAN+rVV10's orbitals, without self-consistency. The crystals' ionisation energies in HSE06, one-shot or self-consistent, against 9 from photoemission on oxides and GaN: 7% off on average (our mark is 10%), and 3 are too large in size; the changes between them are 71% off (mark 50%), and 24 of 27 go the right way. This missed our marks. A search with twice the effort, from another seed, found a lower form, by over 0.02 J/m², in 3 of 34 films with an ending or moved ions that keep their phase. The largest gain was 0.09 J/m², or 8% of their mean surface energy. The records give the forms so found, but a film with no such start may have missed as much. With hydrogen on the faces, the levels depend on which of several nearly tied arrangements is lowest. In 33 of our first 94 watered films with several forms, those within 0.1 eV of each other differed by over 0.5 eV in the vacuum's step, and by up to 1.9 eV, or 30% of an ionisation energy. One-shot gaps are wider than self-consistent ones by 10% in TiO2, 32% in CeO2, and within 5% of them in our other compounds that had both."}], "members": [{"member": "1 × (F⁻ added on the polarisation's positive face and O replaced by F on its negative one)", "note": "Its faces have over 11 μC/cm² of uncancelled charge. The bare film that its change counts from is only metastable, 0.36 J/m² over one that has left the phase, in r²SCAN+rVV10.", "r²SCAN+rVV10": 3.96, "one-shot HSE06": 5.16}, {"member": "1 × (OH⁻ added on the polarisation's positive face and H⁺ added on its negative one)", "note": "Its faces have over 11 μC/cm² of uncancelled charge. The bare film that its change counts from is only metastable, 0.36 J/m² over one that has left the phase, in r²SCAN+rVV10.", "r²SCAN+rVV10": 3.96, "one-shot HSE06": 5.16}, {"member": "1 × (O²⁻ added on the polarisation's positive face and O²⁻ taken off on its negative one)", "note": "The bare film that its change counts from is only metastable, 0.36 J/m² over one that has left the phase, in r²SCAN+rVV10.", "r²SCAN+rVV10": 3.37, "one-shot HSE06": 4.47}, {"member": "3 × (F⁻ added on the polarisation's positive face and O replaced by F on its negative one)", "note": "A film that we count as having left this phase is 0.07 J/m² lower in r²SCAN+rVV10. Its faces have over 11 μC/cm² of uncancelled charge. The bare film that its change counts from is only metastable, 0.36 J/m² over one that has left the phase, in r²SCAN+rVV10.", "r²SCAN+rVV10": 4.21, "one-shot HSE06": 5.32}, {"member": "3 × (OH⁻ added on the polarisation's positive face and H⁺ added on its negative one)", "note": "A film that we count as having left this phase is 0.07 J/m² lower in r²SCAN+rVV10. Its faces have over 11 μC/cm² of uncancelled charge. The bare film that its change counts from is only metastable, 0.36 J/m² over one that has left the phase, in r²SCAN+rVV10.", "r²SCAN+rVV10": 4.34, "one-shot HSE06": 5.48}], "agreement": {"margin": 0.05, "one-shot HSE06 against r²SCAN+rVV10": {"on_each_member's_sign": {"agree": 5, "disagree": 0}, "on_each_pair's_order": {"agree": 9, "disagree": 0, "too_close_to_tell": 1}, "mean_difference": 1.15, "mean_absolute_difference_as_percent_of_the_mean_size": 29.0, "mean_absolute_difference_in_changes_between_members_as_percent_of_their_mean_size": 13.2}}}, {"quantity": "the energy of the change from the bare film, against free HF and H2O at 0 K, in eV for each pair of charges", "methods_and_checks": ["Single points, in VASP unless another code is named, on r²SCAN+rVV10 structures that the learned potential PET-MAD searched, at 0 K with static nuclei. One-shot HSE06 is HSE06's energy and levels on r²SCAN+rVV10's orbitals, without self-consistency. It hasn't been checked against measurements. A search with twice the effort, from another seed, found a lower form, by over 0.02 J/m², in 3 of 34 films with an ending or moved ions that keep their phase. The largest gain was 0.09 J/m², or 8% of their mean surface energy. The records give the forms so found, but a film with no such start may have missed as much."], "members": [{"member": "1 × (F⁻ added on the polarisation's positive face and O replaced by F on its negative one)", "note": "Its faces have over 11 μC/cm² of uncancelled charge. The bare film that its change counts from is only metastable, 0.36 J/m² over one that has left the phase, in r²SCAN+rVV10.", "r²SCAN+rVV10": -4.69, "r²SCAN": -4.725, "PBEsol": -4.391, "LDA": -4.427, "one-shot HSE06": -4.687}, {"member": "3 × (F⁻ added on the polarisation's positive face and O replaced by F on its negative one)", "note": "A film that we count as having left this phase is 0.07 J/m² lower in r²SCAN+rVV10. Its faces have over 11 μC/cm² of uncancelled charge. The bare film that its change counts from is only metastable, 0.36 J/m² over one that has left the phase, in r²SCAN+rVV10.", "r²SCAN+rVV10": -3.53, "r²SCAN": -3.396, "PBEsol": -3.129, "LDA": -3.396, "one-shot HSE06": -3.137}], "agreement": {"margin": 0.03, "all methods": {"on_each_member's_sign": {"agree": 2, "disagree": 0}, "on_each_pair's_order": {"agree": 1, "disagree": 0}}, "r²SCAN against r²SCAN+rVV10": {"on_each_member's_sign": {"agree": 2, "disagree": 0}, "on_each_pair's_order": {"agree": 1, "disagree": 0}, "mean_difference": 0.0495, "mean_absolute_difference_as_percent_of_the_mean_size": 2.1, "mean_absolute_difference_in_changes_between_members_as_percent_of_their_mean_size": 14.6}, "PBEsol against r²SCAN+rVV10": {"on_each_member's_sign": {"agree": 2, "disagree": 0}, "on_each_pair's_order": {"agree": 1, "disagree": 0}, "mean_difference": 0.35, "mean_absolute_difference_as_percent_of_the_mean_size": 8.5, "mean_absolute_difference_in_changes_between_members_as_percent_of_their_mean_size": 8.8}, "LDA against r²SCAN+rVV10": {"on_each_member's_sign": {"agree": 2, "disagree": 0}, "on_each_pair's_order": {"agree": 1, "disagree": 0}, "mean_difference": 0.199, "mean_absolute_difference_as_percent_of_the_mean_size": 4.8, "mean_absolute_difference_in_changes_between_members_as_percent_of_their_mean_size": 11.1}, "one-shot HSE06 against r²SCAN+rVV10": {"on_each_member's_sign": {"agree": 2, "disagree": 0}, "on_each_pair's_order": {"agree": 1, "disagree": 0}, "mean_difference": 0.198, "mean_absolute_difference_as_percent_of_the_mean_size": 4.8, "mean_absolute_difference_in_changes_between_members_as_percent_of_their_mean_size": 33.6}}}, {"quantity": "the vacuum's level beside the polarisation's negative face, over that beside its positive one, in eV", "methods_and_checks": [{"for": ["1 × (F⁻ added on the polarisation's positive face and O replaced by F on its negative one)", "1 × (O²⁻ added on the polarisation's positive face and O²⁻ taken off on its negative one)", "3 × (F⁻ added on the polarisation's positive face and O replaced by F on its negative one)"], "about": "Single points, in VASP unless another code is named, on r²SCAN+rVV10 structures that the learned potential PET-MAD searched, at 0 K with static nuclei. One-shot HSE06 is HSE06's energy and levels on r²SCAN+rVV10's orbitals, without self-consistency. It hasn't been checked against measurements. A search with twice the effort, from another seed, found a lower form, by over 0.02 J/m², in 3 of 34 films with an ending or moved ions that keep their phase. The largest gain was 0.09 J/m², or 8% of their mean surface energy. The records give the forms so found, but a film with no such start may have missed as much."}, {"for": ["1 × (OH⁻ added on the polarisation's positive face and H⁺ added on its negative one)", "3 × (OH⁻ added on the polarisation's positive face and H⁺ added on its negative one)"], "about": "Single points, in VASP unless another code is named, on r²SCAN+rVV10 structures that the learned potential PET-MAD searched, at 0 K with static nuclei. One-shot HSE06 is HSE06's energy and levels on r²SCAN+rVV10's orbitals, without self-consistency. It hasn't been checked against measurements. A search with twice the effort, from another seed, found a lower form, by over 0.02 J/m², in 3 of 34 films with an ending or moved ions that keep their phase. The largest gain was 0.09 J/m², or 8% of their mean surface energy. The records give the forms so found, but a film with no such start may have missed as much. With hydrogen on the faces, the levels depend on which of several nearly tied arrangements is lowest. In 33 of our first 94 watered films with several forms, those within 0.1 eV of each other differed by over 0.5 eV in the vacuum's step, and by up to 1.9 eV, or 30% of an ionisation energy."}], "members": [{"member": "1 × (F⁻ added on the polarisation's positive face and O replaced by F on its negative one)", "note": "Its faces have over 11 μC/cm² of uncancelled charge. The bare film that its change counts from is only metastable, 0.36 J/m² over one that has left the phase, in r²SCAN+rVV10.", "r²SCAN+rVV10": 0.39, "r²SCAN": 0.39, "PBEsol": 0.36, "LDA": 0.37}, {"member": "1 × (OH⁻ added on the polarisation's positive face and H⁺ added on its negative one)", "note": "Its faces have over 11 μC/cm² of uncancelled charge. The bare film that its change counts from is only metastable, 0.36 J/m² over one that has left the phase, in r²SCAN+rVV10.", "r²SCAN+rVV10": 0.39, "r²SCAN": 0.39, "PBEsol": 0.36, "LDA": 0.36}, {"member": "1 × (O²⁻ added on the polarisation's positive face and O²⁻ taken off on its negative one)", "note": "The bare film that its change counts from is only metastable, 0.36 J/m² over one that has left the phase, in r²SCAN+rVV10.", "r²SCAN+rVV10": 0.23, "r²SCAN": 0.23, "PBEsol": 0.21, "LDA": 0.22}, {"member": "3 × (F⁻ added on the polarisation's positive face and O replaced by F on its negative one)", "note": "A film that we count as having left this phase is 0.07 J/m² lower in r²SCAN+rVV10. Its faces have over 11 μC/cm² of uncancelled charge. The bare film that its change counts from is only metastable, 0.36 J/m² over one that has left the phase, in r²SCAN+rVV10.", "r²SCAN+rVV10": -0.61, "r²SCAN": -0.61, "PBEsol": -0.54, "LDA": -0.53}, {"member": "3 × (OH⁻ added on the polarisation's positive face and H⁺ added on its negative one)", "note": "A film that we count as having left this phase is 0.07 J/m² lower in r²SCAN+rVV10. Its faces have over 11 μC/cm² of uncancelled charge. The bare film that its change counts from is only metastable, 0.36 J/m² over one that has left the phase, in r²SCAN+rVV10.", "r²SCAN+rVV10": -0.16, "r²SCAN": -0.16, "PBEsol": -0.11, "LDA": -0.1}], "agreement": {"margin": 0.05, "all methods": {"on_each_member's_sign": {"agree": 5, "disagree": 0}, "on_each_pair's_order": {"agree": 9, "disagree": 0, "too_close_to_tell": 1}}, "r²SCAN against r²SCAN+rVV10": {"on_each_member's_sign": {"agree": 5, "disagree": 0}, "on_each_pair's_order": {"agree": 9, "disagree": 0, "too_close_to_tell": 1}, "mean_difference": 0.0, "mean_absolute_difference_as_percent_of_the_mean_size": 0.0, "mean_absolute_difference_in_changes_between_members_as_percent_of_their_mean_size": 0.0}, "PBEsol against r²SCAN+rVV10": {"on_each_member's_sign": {"agree": 5, "disagree": 0}, "on_each_pair's_order": {"agree": 9, "disagree": 0, "too_close_to_tell": 1}, "mean_difference": 0.008, "mean_absolute_difference_as_percent_of_the_mean_size": 11.2, "mean_absolute_difference_in_changes_between_members_as_percent_of_their_mean_size": 11.0}, "LDA against r²SCAN+rVV10": {"on_each_member's_sign": {"agree": 5, "disagree": 0}, "on_each_pair's_order": {"agree": 9, "disagree": 0, "too_close_to_tell": 1}, "mean_difference": 0.016, "mean_absolute_difference_as_percent_of_the_mean_size": 11.2, "mean_absolute_difference_in_changes_between_members_as_percent_of_their_mean_size": 11.8}}}, {"quantity": "the polar shift in the film's middle, as a percentage of the crystal's", "methods_and_checks": [{"for": ["1 × (F⁻ added on the polarisation's positive face and O replaced by F on its negative one)", "1 × (O²⁻ added on the polarisation's positive face and O²⁻ taken off on its negative one)", "3 × (F⁻ added on the polarisation's positive face and O replaced by F on its negative one)"], "about": "Single points, in VASP unless another code is named, on r²SCAN+rVV10 structures that the learned potential PET-MAD searched, at 0 K with static nuclei. One-shot HSE06 is HSE06's energy and levels on r²SCAN+rVV10's orbitals, without self-consistency. It hasn't been checked against measurements. A search with twice the effort, from another seed, found a lower form, by over 0.02 J/m², in 3 of 34 films with an ending or moved ions that keep their phase. The largest gain was 0.09 J/m², or 8% of their mean surface energy. The records give the forms so found, but a film with no such start may have missed as much."}, {"for": ["1 × (OH⁻ added on the polarisation's positive face and H⁺ added on its negative one)", "3 × (OH⁻ added on the polarisation's positive face and H⁺ added on its negative one)"], "about": "Single points, in VASP unless another code is named, on r²SCAN+rVV10 structures that the learned potential PET-MAD searched, at 0 K with static nuclei. One-shot HSE06 is HSE06's energy and levels on r²SCAN+rVV10's orbitals, without self-consistency. It hasn't been checked against measurements. A search with twice the effort, from another seed, found a lower form, by over 0.02 J/m², in 3 of 34 films with an ending or moved ions that keep their phase. The largest gain was 0.09 J/m², or 8% of their mean surface energy. The records give the forms so found, but a film with no such start may have missed as much. With hydrogen on the faces, the levels depend on which of several nearly tied arrangements is lowest. In 33 of our first 94 watered films with several forms, those within 0.1 eV of each other differed by over 0.5 eV in the vacuum's step, and by up to 1.9 eV, or 30% of an ionisation energy."}], "members": [{"member": "1 × (F⁻ added on the polarisation's positive face and O replaced by F on its negative one)", "note": "Its faces have over 11 μC/cm² of uncancelled charge. The bare film that its change counts from is only metastable, 0.36 J/m² over one that has left the phase, in r²SCAN+rVV10.", "r²SCAN+rVV10": 66.0}, {"member": "1 × (OH⁻ added on the polarisation's positive face and H⁺ added on its negative one)", "note": "Its faces have over 11 μC/cm² of uncancelled charge. The bare film that its change counts from is only metastable, 0.36 J/m² over one that has left the phase, in r²SCAN+rVV10.", "r²SCAN+rVV10": 66.0}, {"member": "1 × (O²⁻ added on the polarisation's positive face and O²⁻ taken off on its negative one)", "note": "The bare film that its change counts from is only metastable, 0.36 J/m² over one that has left the phase, in r²SCAN+rVV10.", "r²SCAN+rVV10": 111.0}, {"member": "3 × (F⁻ added on the polarisation's positive face and O replaced by F on its negative one)", "note": "A film that we count as having left this phase is 0.07 J/m² lower in r²SCAN+rVV10. Its faces have over 11 μC/cm² of uncancelled charge. The bare film that its change counts from is only metastable, 0.36 J/m² over one that has left the phase, in r²SCAN+rVV10.", "r²SCAN+rVV10": 137.0}, {"member": "3 × (OH⁻ added on the polarisation's positive face and H⁺ added on its negative one)", "note": "A film that we count as having left this phase is 0.07 J/m² lower in r²SCAN+rVV10. Its faces have over 11 μC/cm² of uncancelled charge. The bare film that its change counts from is only metastable, 0.36 J/m² over one that has left the phase, in r²SCAN+rVV10.", "r²SCAN+rVV10": 138.0}]}, {"quantity": "the film's energy over the compound's usual crystal, against free H2O at 0 K, in meV per cation", "methods_and_checks": ["Single points, in VASP unless another code is named, on r²SCAN+rVV10 structures that the learned potential PET-MAD searched, at 0 K with static nuclei. One-shot HSE06 is HSE06's energy and levels on r²SCAN+rVV10's orbitals, without self-consistency. It hasn't been checked against measurements. A search with twice the effort, from another seed, found a lower form, by over 0.02 J/m², in 3 of 34 films with an ending or moved ions that keep their phase. The largest gain was 0.09 J/m², or 8% of their mean surface energy. The records give the forms so found, but a film with no such start may have missed as much."], "members": [{"member": "1 × (OH⁻ added on the polarisation's positive face and H⁺ added on its negative one)", "note": "Its faces have over 11 μC/cm² of uncancelled charge. The bare film that its change counts from is only metastable, 0.36 J/m² over one that has left the phase, in r²SCAN+rVV10.", "r²SCAN+rVV10": 560.7, "r²SCAN": 500.5, "PBEsol": 467.6, "LDA": 518.2, "one-shot HSE06": 466.1}, {"member": "3 × (OH⁻ added on the polarisation's positive face and H⁺ added on its negative one)", "note": "A film that we count as having left this phase is 0.07 J/m² lower in r²SCAN+rVV10. Its faces have over 11 μC/cm² of uncancelled charge. The bare film that its change counts from is only metastable, 0.36 J/m² over one that has left the phase, in r²SCAN+rVV10.", "r²SCAN+rVV10": 421.4, "r²SCAN": 379.5, "PBEsol": 347.4, "LDA": 366.3, "one-shot HSE06": 364.6}], "agreement": {"margin": 3.0, "all methods": {"on_each_member's_sign": {"agree": 2, "disagree": 0}, "on_each_pair's_order": {"agree": 1, "disagree": 0}}, "r²SCAN against r²SCAN+rVV10": {"on_each_member's_sign": {"agree": 2, "disagree": 0}, "on_each_pair's_order": {"agree": 1, "disagree": 0}, "mean_difference": -51.1, "mean_absolute_difference_as_percent_of_the_mean_size": 10.4, "mean_absolute_difference_in_changes_between_members_as_percent_of_their_mean_size": 13.1}, "PBEsol against r²SCAN+rVV10": {"on_each_member's_sign": {"agree": 2, "disagree": 0}, "on_each_pair's_order": {"agree": 1, "disagree": 0}, "mean_difference": -83.6, "mean_absolute_difference_as_percent_of_the_mean_size": 17.0, "mean_absolute_difference_in_changes_between_members_as_percent_of_their_mean_size": 13.7}, "LDA against r²SCAN+rVV10": {"on_each_member's_sign": {"agree": 2, "disagree": 0}, "on_each_pair's_order": {"agree": 1, "disagree": 0}, "mean_difference": -48.8, "mean_absolute_difference_as_percent_of_the_mean_size": 9.9, "mean_absolute_difference_in_changes_between_members_as_percent_of_their_mean_size": 9.0}, "one-shot HSE06 against r²SCAN+rVV10": {"on_each_member's_sign": {"agree": 2, "disagree": 0}, "on_each_pair's_order": {"agree": 1, "disagree": 0}, "mean_difference": -75.7, "mean_absolute_difference_as_percent_of_the_mean_size": 15.4, "mean_absolute_difference_in_changes_between_members_as_percent_of_their_mean_size": 27.1}}}, {"quantity": "the energy of the change from the bare film, against free H2O at 0 K, in eV for each pair of charges", "methods_and_checks": ["Single points, in VASP unless another code is named, on r²SCAN+rVV10 structures that the learned potential PET-MAD searched, at 0 K with static nuclei. One-shot HSE06 is HSE06's energy and levels on r²SCAN+rVV10's orbitals, without self-consistency. It hasn't been checked against measurements. A search with twice the effort, from another seed, found a lower form, by over 0.02 J/m², in 3 of 34 films with an ending or moved ions that keep their phase. The largest gain was 0.09 J/m², or 8% of their mean surface energy. The records give the forms so found, but a film with no such start may have missed as much."], "members": [{"member": "1 × (OH⁻ added on the polarisation's positive face and H⁺ added on its negative one)", "note": "Its faces have over 11 μC/cm² of uncancelled charge. The bare film that its change counts from is only metastable, 0.36 J/m² over one that has left the phase, in r²SCAN+rVV10.", "r²SCAN+rVV10": -3.48, "r²SCAN": -3.462, "PBEsol": -3.211, "LDA": -3.328, "one-shot HSE06": -3.432}, {"member": "3 × (OH⁻ added on the polarisation's positive face and H⁺ added on its negative one)", "note": "A film that we count as having left this phase is 0.07 J/m² lower in r²SCAN+rVV10. Its faces have over 11 μC/cm² of uncancelled charge. The bare film that its change counts from is only metastable, 0.36 J/m² over one that has left the phase, in r²SCAN+rVV10.", "r²SCAN+rVV10": -2.646, "r²SCAN": -2.445, "PBEsol": -2.353, "LDA": -2.73, "one-shot HSE06": -2.226}], "agreement": {"margin": 0.03, "all methods": {"on_each_member's_sign": {"agree": 2, "disagree": 0}, "on_each_pair's_order": {"agree": 1, "disagree": 0}}, "r²SCAN against r²SCAN+rVV10": {"on_each_member's_sign": {"agree": 2, "disagree": 0}, "on_each_pair's_order": {"agree": 1, "disagree": 0}, "mean_difference": 0.109, "mean_absolute_difference_as_percent_of_the_mean_size": 3.6, "mean_absolute_difference_in_changes_between_members_as_percent_of_their_mean_size": 21.9}, "PBEsol against r²SCAN+rVV10": {"on_each_member's_sign": {"agree": 2, "disagree": 0}, "on_each_pair's_order": {"agree": 1, "disagree": 0}, "mean_difference": 0.281, "mean_absolute_difference_as_percent_of_the_mean_size": 9.2, "mean_absolute_difference_in_changes_between_members_as_percent_of_their_mean_size": 2.9}, "LDA against r²SCAN+rVV10": {"on_each_member's_sign": {"agree": 2, "disagree": 0}, "on_each_pair's_order": {"agree": 1, "disagree": 0}, "mean_difference": 0.034, "mean_absolute_difference_as_percent_of_the_mean_size": 3.9, "mean_absolute_difference_in_changes_between_members_as_percent_of_their_mean_size": 28.3}, "one-shot HSE06 against r²SCAN+rVV10": {"on_each_member's_sign": {"agree": 2, "disagree": 0}, "on_each_pair's_order": {"agree": 1, "disagree": 0}, "mean_difference": 0.234, "mean_absolute_difference_as_percent_of_the_mean_size": 7.6, "mean_absolute_difference_in_changes_between_members_as_percent_of_their_mean_size": 44.6}}}]}